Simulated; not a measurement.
{"formula": "LiClO4·3H2O", "space_group": "P6_3mc", "property": "piezoelectric response", "method": {"name": "r²SCAN+rVV10, from the Berry phases and stresses of strained cells, the Born charges and the vibrations at Γ, at 0 K, with the response to a field in r²SCAN", "program": "dft", "known_error": "In our tests of r²SCAN on three crystals like wurtzite, d₃₃ was 2 to 20% from the measured one, and a soft crystal's coefficients, or those whose electrons' and atoms' parts largely cancel, can be much further off."}, "notes": ["The H nuclei's zero-point motion is left out, and can change the response greatly where a hydrogen bond is short or a group of atoms turns easily.", "The coefficients are the independent ones of one domain, in Voigt's notation, with x along a and y in the plane of a and b. e is for a held strain, and d for a free crystal. Both change sign in the inverted crystal.", "The remaining notes are on the crystal's structure and ground state.", "The gap in r²SCAN+rVV10 is typically 20 to 30% too narrow, by our tests."], "caution": "Some of these results are doubtful; see the notes after them.", "structure": {"cell": {"a": 7.566, "c": 5.254}, "sites": [["Li", "2a", 0, 0, 0], ["H", "12d", 0.0653, 0.3345, 0.2561], ["Cl", "2b", "1/3", "2/3", 0.7268], ["O", "2b", "1/3", "2/3", 0.4525], ["O", "6c", 0.1227, 0.8773, 0.2499], ["O", "6c", 0.4375, 0.5625, 0.8218]], "relaxed_in": "r²SCAN+rVV10", "starting_structure": "a measured one from the Crystallography Open Database"}, "values": {"largest_longitudinal_e_C_per_m2": 0.13, "largest_longitudinal_d_pC_per_N": 3.6, "largest_shear_d_pC_per_N": 2.5, "size_of_hydrostatic_d_pC_per_N": 4.4, "largest_longitudinal_g_mV_m_per_N": 67.3, "largest_thickness_coupling_k2_percent": 1.0, "largest_shear_thickness_coupling_k2_percent": 0.2, "largest_clamped_film_e31f_C_per_m2": 0.05, "largest_harvesting_figure_GPa": 0.05, "e_C_per_m2": {"e15": 0.0, "e31": 0.08, "e33": 0.13}, "d_pC_per_N": {"d15": -0.1, "d31": 0.4, "d33": 3.6}, "elastic_constants_GPa": {"C11": 59.7, "C12": 24.5, "C13": 12.2, "C33": 34.8, "C44": 11.5}}, "ground_state": {"method": "r²SCAN+rVV10", "program": "dft", "energy_above_hull_meV_per_atom": 9, "magnetic_order": "none"}, "notes_on_the_results": {"notes": ["The longitudinal e is largest in size along c, at +0.13 C/m². Of that, +0.19 comes from the electrons with the atoms held, and −0.06 from the atoms' shifts, to which the vibration at 1115 cm⁻¹ (57% O and 42% Cl, by kinetic energy) gives −0.31.", "A plate's most nearly longitudinal thickness vibration has a coupling k² of up to 1.0%, with the plate's normal along c. Along it, the static permittivity with the cell held is 6.0, and the stiffness against stretching is 35 GPa. A shear thickness vibration's k² is up to 0.2%, with the normal along any direction 39° from c. Its motion is along (x, y, z) = (−0.63, 0.00, 0.78) if the normal lies between x and z, with an e of 0.04 C/m² in size and a stiffness at zero field of 16.2 GPa. The static permittivity along that normal is 5.8.", "In a film that its substrate holds in the plane, the transverse coefficient e₃₁,f, which is the charge on its faces for a stretch in the plane, is up to 0.05 C/m² in size, with the film's normal along any direction 47° from c. The harvesting figure e₃₁,f²/ε is under 0.1 GPa.", "In size, the largest longitudinal d is 3.6 pC/N, along c. The largest voltage coefficient g of a plate with electrodes on its faces, which is d over the free crystal's permittivity, both along its normal, is 67.3 mV m/N, along c. The largest shear coefficient of any cut is 2.5 pC/N in size, with the field along any direction 35° from c, and the shear in a plane that contains the field. The hydrostatic coefficient, which is the polarisation that an equal pressure on all sides gives, is 4.4 pC/N in size. For a field along the polar axis, in whichever sense gives the larger result, the least of the three principal strain coefficients is 0.4 pC/N. That is no further from zero than its error of 0.8 pC/N, so its sign isn't settled.", "Without the outer atoms of its molecular groups or complex anions, the crystal is within 0.2 Å of having an inversion centre. So the effect rests on the orientation that those have here.", "The remaining notes are on the crystal's structure and ground state.", "Its volume ends 7% smaller than in the measured structure from which it began. The calculation leaves out thermal and zero-point expansion."]}, "run_times": {"this_property": ["r²SCAN+rVV10 finite-difference Γ-point phonons with their ground state (30 atoms, 45 k-points): 76 s on 16 vCPUs (AMD EPYC).", "r²SCAN DFPT permittivity and Born charges with their ground state (30 atoms, 45 k-points, further k-points of its own for the field's response): 9 s on 16 vCPUs (AMD EPYC).", "r²SCAN+rVV10 single point with Berry-phase polarisation, 3 runs (30 atoms, 80 k-points): 12 to 17 s each on 4 vCPUs (AMD EPYC), summing to 42 s.", "r²SCAN+rVV10 single point with Berry-phase polarisation, 2 runs (30 atoms, 80 k-points): 8 to 10 s each on 16 vCPUs (AMD EPYC).", "Together these used 30 vCPU-minutes."]}}